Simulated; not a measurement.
{"formula": "Ti6In2H", "space_group": "Fm-3m", "property": "optical response and colour of a metal", "method": {"name": "r²SCAN", "program": "dft", "known_error": "In our tests on 21 metals, its reflectance near 633 nm missed the measured one by 4 percentage points in the median, but by 19 to 28 in copper, TiN and AuAl₂, and in an earlier test by 38 in VN."}, "notes": ["The spectrum is that of independent particles, without local fields or spin–orbit coupling. The free electrons' damping isn't calculated, but taken as 0.1 eV. The transitions between bands are smeared by 0.1 eV, and their lifetimes, which would smooth peaks and dips, are left out.", "A reflectance is a flat surface's at normal incidence, and the colour is that of its mirror reflection in daylight. They and ε are means over polarisations. The film is free-standing and has that mean ε, and the sunlight is AM1.5G. The sphere is far smaller than the wavelength, and a value for a range is a mean over photon energy.", "These are the figures of the magnetic order that is given, and can change much with that order. The plasma energy and colour can be far off if the moments are false. Its magnetic order, with its orbitals, has less symmetry than the structure, and so adds to any difference between polarisations. Domains, or warmth, would average that part out.", "The lowest plasmon is taken as the first energy at which ε₁ rises through zero with an ε₂ under 2, or under 5 if that zero is sharp. The strongest peak of energy loss can lie far higher."], "caution": "The crystal's structure or ground state is in some doubt; see the notes after the results.", "values": {"unscreened_plasma_energy_of_free_electrons_eV": 2.3, "lowest_plasmon_eV": 6.41, "interband_onset_eV": null, "reflectance_percent": {"450 nm": 48, "550 nm": 55, "633 nm": 55, "650 nm": 56}, "permittivity_at_633_nm": {"ε1": -1.8, "ε2": 20}, "interband_ε2": {"0.5 eV": 89, "0.75 eV": 54, "1 eV": 37, "1.25 eV": 31, "1.5 eV": 26, "2 eV": 20, "3 eV": 12, "5 eV": 7.7}, "plasmonic_quality_−ε1/ε2_at_633_nm": 0.09, "colour_CIELAB": {"L*": 79, "a*": -1, "b*": 6, "C*": 6}, "sunlight_absorbed_by_an_opaque_piece_percent": 41, "daylight_through_a_10_nm_film_percent": 25, "width_of_hyperbolic_range_eV": null, "absorption_of_a_small_sphere_in_water_um2_per_um3": {"400 to 700 nm": 17, "700 to 1350 nm": 5.1}, "mean_interband_ε2_from_800_to_2500_nm": 43}, "structure": {"cell": {"a": 8.343}, "sites": [["Ti", "24e", 0.2491, 0, 0], ["In", "8c", 0.25, 0.25, 0.25], ["H", "4a", 0, 0, 0]], "relaxed_in": "r²SCAN", "starting_structure": "a calculated one from the Alexandria database"}, "ground_state": {"method": "r²SCAN", "program": "dft", "energy_above_hull_meV_per_atom": 6, "magnetic_order": "antiferromagnetic"}, "notes_on_the_results": {"notes": ["The free electrons' plasma energy is 2.30 eV (2.3 at 3° from a, 2.3 nearly perpendicular to the ab plane and 2.2 along b). The mean ε₁ first rises through zero at 0.13 eV, but with an ε₂ of 267 that is too damped to count as a plasmon. The lowest zero that is sharp, or has little loss, is the plasmon at 6.41 eV.", "Up to 8 eV, the mean ε₂ of the transitions between bands has local peaks of 7.7 at 5.0 eV and 6.8 at 6.8 eV. It is already over 1 at 0.3 eV, the lowest energy that is looked at, so no onset is given. A clear window, in which it stays under 1 just above the plasmon, is looked for only where the plasmon lies under 5 eV.", "Between 0.5 and 5 eV, a small sphere of it in water absorbs with its most prominent peak at 4.24 eV, where its cross-section for each volume is 70 μm² per μm³ and ε is −2.0 + 6.0i. The sphere's plasmon needs ε₁ near −3.5 and a small ε₂.", "From 0.41 eV to 0.71 eV, ε₁ is negative for one polarisation and positive for another, and that is the widest of several such stretches. But to count as hyperbolic it has to be larger in size than ε₂ in both, and no such range is 0.05 eV wide. Within that stretch it comes nearest at 0.56 eV, where ε is −27 + 83i along a and 16 + 71i along b.", "The order of its spins splits polarisations that the structure makes alike, so its contrast between polarisations and any hyperbolic range may owe something to that order, and aren't given as values.", "The remaining notes are on the crystal's structure and ground state.", "Only some starts reach its moments, and DFT often gives such a metal moments that the real one lacks, so this one's may not be real.", "In its magnetic order, a distortion strains the crystal by up to 0.6% and shifts atoms by up to 0.03 Å, which is averaged out in the structure that is given."]}, "run_times": {"this_property": ["r²SCAN single point with independent-particle optics (9 atoms, 9×9×9 k-mesh, 125 bands, k·p interpolation between the k-points, spin-polarised): 76 s on 16 vCPUs (Intel Xeon)."]}}